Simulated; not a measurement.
{"formula": "GaMoO4", "space_group": "I4_1md", "property": "spontaneous polarisation and its reversal", "method": {"name": "r²SCAN+U (U = 2.7 eV on Mo), by the Berry phase along a path from a relaxed non-polar structure, at 0 K", "program": "The DFT code, with our own scripts for that structure, the path, the branch and the barrier", "known_error": "In our tests on 22 ferroelectric phases, the polarisation at 0 K was typically 28% from the one measured at finite temperature and usually too high, by half or more in all five with barriers under 5 meV per atom. At worst it was 6.6 times the measured one in SrBi₂Ta₂O₉ and 3.5 times in Sn₂P₂S₆, or 1.9 and 2.3 times other published values, which we took up only after seeing those misses. No measurement tests the barrier or the field."}, "notes": ["The polarisation by this route is the change from the reference, a non-polar structure halfway to the reversed crystal, on the one branch that the Berry phase follows over 10 points of a path from there to the crystal, which are interpolated and not relaxed. It is the charge that this route carries, and one that moves other atoms, or turns whole molecules, can give another size or the opposite sign.", "The shifts of the crystal's sites run from the reference to the crystal, and are measured from the mean of the O atoms.", "The remaining notes are on the crystal's structure and ground state.", "The gap in r²SCAN+U may be too narrow, but a U on Mo or W can also open a gap in a crystal that is really a metal.", "r²SCAN+U can choose the wrong magnetic order, or give one to a crystal that really has none.", "A U can give moments to a compound with one d electron that really has none, as it does the metal SrVO₃, and VO₂, whose ions really pair."], "caution": "Some of these results are doubtful; see the notes after them.", "structure": {"cell": {"a": 6.411, "c": 6.196}, "sites": [["Ga", "4a", 0, 0, 0], ["Mo", "4a", 0, 0, 0.4819], ["O", "8b", 0, 0.1938, 0.2479], ["O", "8b", 0, 0.206, 0.7631]], "relaxed_in": "r²SCAN+U (U = 2.7 eV on Mo)", "starting_structure": "a calculated one from the Alexandria database"}, "values": {"spontaneous_polarisation_μC_per_cm2": null, "switching_barrier_upper_bound_meV_per_atom": 264, "polar_well_depth_upper_bound_meV_per_atom": null, "ideal_switching_field_upper_bound_MV_per_cm": null, "polarisation_by_this_route_μC_per_cm2": 118, "its_components_along_the_axes_μC_per_cm2": {"c": 118}, "quanta_between_branches_μC_per_cm2": {"c": 78.0}, "shifts_along_the_polarisation_Å": {"Ga": 0.74, "Mo": 0.63, "O1": -0.27, "O2": 0.27}, "reference_band_gap_eV": 1.52, "reference_energy_above_the_crystal_meV_per_atom": null, "reference_structure": {"space_group": "I4_1/amd", "origin_choice": 2, "cell": {"a": 6.291, "c": 7.216}, "sites": [["Ga", "4a", 0, 0.75, 0.125], ["Mo", "4b", 0, 0.25, 0.375], ["O", "16h", 0, 0.0252, 0.7133]]}}, "ground_state": {"method": "r²SCAN+U", "program": "dft", "energy_above_hull_meV_per_atom": 20, "magnetic_order": "antiferromagnetic"}, "notes_on_the_results": {"notes": ["The polarisation is given as this route's and not as the crystal's, since the crystal nearly has a centre of symmetry but for the order of its elements. The route takes ions to other sites, and the crystal's own distortion may give far less.", "Relaxed with its symmetry held, the reference came out 222 meV per atom above the crystal. It is given with its own axes, origin and order of sites.", "The path has a hump, 60% of the way from the crystal to the reference. It may be far smaller or absent on a better path, and another route could be easier. Without the hump, the barrier would be the reference's own height.", "The ideal field, which is too unsure to be given as a value, came out as at most 79.0 MV/cm, from the path's steepest slope of the energy against the polarisation, with the whole crystal turning over at once. Real crystals switch at far lower fields, by moving the walls between domains, if they don't break down first.", "The path has a gap at every point that was calculated.", "With a U this crystal's electrons have several states, which weren't searched again in the reference. That could therefore lie lower, so its energy, the well's depth and the field aren't given as values. Where a reference slides back into the crystal, it is relaxed again from a symmetric filling of the orbitals, which can leave it tens of meV per atom too high."]}, "run_times": {"this_property": ["r²SCAN+U relaxation, 4 runs (12 atoms, spin-polarised): from 15 s (4×4×4 k-mesh, 2 steps) to 1.7 min (72 k-points, 15 steps) on 4 vCPUs (AMD EPYC), summing to 3.7 min.", "r²SCAN+U relaxation, 3 runs (12 atoms, spin-polarised): from 9 s (5×5×5 k-mesh, 2 steps) to 48 s (9×9×9 k-mesh, 6 steps) on 16 vCPUs (AMD EPYC), summing to 71 s.", "r²SCAN+U single point, 2 runs (12 atoms, spin-polarised): 53 s (256 k-points) and 70 s (7×7×7 k-mesh) on 4 vCPUs (AMD EPYC).", "r²SCAN+U single point (12 atoms, 9×9×9 k-mesh, spin-polarised): 31 s on 16 vCPUs (AMD EPYC).", "r²SCAN+U single point with band energies, 2 runs (12 atoms, 7×7×7 k-mesh, spin-polarised): 21 s (bands at 58 k-points) and 25 s (bands at 94 k-points) on 16 vCPUs (AMD EPYC).", "r²SCAN+U single point with Berry-phase polarisation, 12 runs (12 atoms, 6×6×6 k-mesh, spin-polarised): 76 s to 2.0 min each on 4 vCPUs (AMD EPYC), summing to 19 min.", "Together these used 2.3 vCPU-hours."]}}